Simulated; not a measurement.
{"formula": "SrMg4Al", "space_group": "Pmma", "property": "optical response and colour of a metal", "method": {"name": "r²SCAN", "program": "dft", "known_error": "In our tests on 21 metals, its reflectance near 633 nm missed the measured one by 4 percentage points in the median, but by 19 to 28 in copper, TiN and AuAl₂, and in an earlier test by 38 in VN."}, "notes": ["The spectrum is that of independent particles, without local fields or spin–orbit coupling. The free electrons' damping isn't calculated, but taken as 0.1 eV. The transitions between bands are smeared by 0.1 eV, and their lifetimes, which would smooth peaks and dips, are left out.", "A reflectance is a flat surface's at normal incidence, and the colour is that of its mirror reflection in daylight. They and ε are means over polarisations. The film is free-standing and has that mean ε, and the sunlight is AM1.5G. The sphere is far smaller than the wavelength, and a value for a range is a mean over photon energy.", "The lowest plasmon is taken as the first energy at which ε₁ rises through zero with an ε₂ under 2, or under 5 if that zero is sharp. The strongest peak of energy loss can lie far higher. Over 8 eV ε₁ often grazes zero, so the plasmon can be many eV wide, and another zero could have counted. Its energy hasn't been tested against measurement."], "values": {"unscreened_plasma_energy_of_free_electrons_eV": 3.6, "least_unscreened_plasma_energy_over_polarisations_eV": 2.77, "polarisation_of_plasmon_and_onset": "along a", "lowest_plasmon_eV": 10.48, "interband_onset_eV": null, "reflectance_percent": {"450 nm": 77, "550 nm": 75, "633 nm": 73, "650 nm": 73}, "permittivity_at_633_nm": {"ε1": -19, "ε2": 27}, "interband_ε2": {"0.5 eV": 31, "0.75 eV": 34, "1 eV": 41, "1.25 eV": 52, "1.5 eV": 52, "2 eV": 26, "3 eV": 6.4, "5 eV": 1.7}, "plasmonic_quality_−ε1/ε2_at_633_nm": 0.71, "colour_CIELAB": {"L*": 89, "a*": -1, "b*": -2, "C*": 2}, "sunlight_absorbed_by_an_opaque_piece_percent": 29, "daylight_through_a_10_nm_film_percent": 17, "width_of_hyperbolic_range_eV": 0.0, "absorption_of_a_small_sphere_in_water_um2_per_um3": {"400 to 700 nm": 11, "700 to 1350 nm": 2.8}, "mean_interband_ε2_from_800_to_2500_nm": 42}, "structure": {"cell": {"a": 8.598, "b": 4.585, "c": 8.041}, "sites": [["Sr", "2e", 0.25, 0, 0.3808], ["Mg", "2a", 0, 0, 0], ["Mg", "2f", 0.25, 0.5, 0.0364], ["Mg", "4j", 0.0615, 0.5, 0.6996], ["Al", "2e", 0.25, 0, 0.7878]], "relaxed_in": "r²SCAN", "starting_structure": "a calculated one from the Alexandria database"}, "ground_state": {"method": "r²SCAN", "program": "dft", "energy_above_hull_meV_per_atom": 47, "magnetic_order": "none"}, "notes_on_the_results": {"notes": ["The free electrons' plasma energy is 3.60 eV (4.1 along a, 3.8 along b and 2.8 along c). The plasmon is given for light polarised along a, where the crystal conducts best. That polarisation's ε₁ first rises through zero at 0.72 eV, but with an ε₂ of 41 that is too damped to count as a plasmon. The lowest zero that is sharp, or has little loss, is the plasmon at 10.48 eV.", "Up to 8 eV, the mean ε₂ of the transitions between bands has a local peak of 55 at 1.4 eV. For light polarised along a, the ε₂ of the transitions between bands is already over 1 at 0.3 eV, the lowest energy that is looked at, so no onset is given. A clear window, in which it stays under 1 just above the plasmon, is looked for only where the plasmon lies under 5 eV.", "At 633 nm, depending on the polarisation, it reflects 76% along a, 74% along b and 70% along c, a contrast of 6 points.", "The absorption of a small sphere of it in water has no strong, clear peak between 0.5 and 5 eV, but rises to 332 μm² per μm³ by 5 eV. The sphere's plasmon needs ε₁ near −3.5 and a small ε₂.", "From 0.43 eV to 0.71 eV, ε₁ is negative for one polarisation and positive for another, and that is the widest of several such stretches. But to count as hyperbolic it has to be larger in size than ε₂ in both, and no such range is 0.05 eV wide. Within that stretch it comes nearest at 0.57 eV, where ε is −23 + 42i along a, −11 + 32i along b and 20 + 38i along c."]}, "run_times": {"this_property": ["r²SCAN single point with independent-particle optics (12 atoms, 192 k-points, 96-point k-mesh for the optics, 152 bands, k·p interpolation between the k-points): 2.0 min on 4 vCPUs (AMD EPYC)."]}}